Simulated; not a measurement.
{"formula": "CoMn2N2", "space_group": "I4/mmm", "property": "magnetic ground state among collinear orders", "method": {"name": "r²SCAN", "program": "dft", "known_error": "On metals of V to Ni other than oxides and halides in our tests, it told rightly whether a magnet has a net moment or is an antiferromagnet in 82 of 96, made strong magnets' net moments 14% too large on average, and gave moments to 13 of 22 that have no magnetic order. Its competing phases and elements may have used any of our builds. Put on one zero, their energies agreed within 0.13 meV per atom in nine of ten, but about one magnetic run in fifty ended in another state."}, "notes": ["The moments are spins alone, and a site's is that within a sphere whose radius is about 0.4 of its atom's shortest bond.", "Plain r²SCAN's moments in the antiferromagnetic metals that we tested were about right where the measured ones are large, but 1 to 2 μB too high where those are about 2 μB or less. Plain r²SCAN also gives moments, small or large, to many metals that have no magnetic order.", "r²SCAN's large moments on Mn made several metals' volumes over 5% too large in our tests.", "r²SCAN puts the magnetic metals Cr, Fe and Co too low in energy beside many of their compounds, so this crystal's energy above the hull may be too high."], "caution": "Some of these results are doubtful; see the notes after them.", "structure": {"cell": {"a": 2.939, "c": 11.568}, "sites": [["Co", "2a", 0, 0, 0], ["Mn", "4e", 0, 0, 0.3413], ["N", "4e", 0, 0, 0.1574]], "relaxed_in": "r²SCAN", "starting_structure": "a calculated one from the Alexandria database"}, "values": {"magnetic_order": "antiferromagnetic", "kind_of_order_is_decided_in_this_method": false, "net_moment_μB_per_formula_unit": 0.0, "site_moments_μB": {"Co": [1.38, -1.38], "Mn": [3.37, -3.37], "N": [0.09, -0.09]}, "list_of_orders": [{"order": "the ground state's order (spins opposed in all of the Co–Mn pairs at 2.77 Å, none of the Mn–Mn pairs at 2.94 Å, all at 2.96 Å, none of the Co–Mn pairs at 3.95 Å and none of the Mn–Mn pairs at 4.16 Å)", "energy_meV_per_magnetic_atom": -111}, {"order": "spins opposed in half of the Co–Mn pairs at 2.77 Å, none of the Mn–Mn pairs at 2.94 Å, all at 2.96 Å, half of the Co–Mn pairs at 3.95 Å and none of the Mn–Mn pairs at 4.16 Å", "energy_meV_per_magnetic_atom": -66}, {"order": "Co opposed to Mn (spins opposed in all of the Co–Mn pairs at 2.77 Å, none of the Mn–Mn pairs at 2.94 Å, none at 2.96 Å, all of the Co–Mn pairs at 3.95 Å and none of the Mn–Mn pairs at 4.16 Å)", "energy_meV_per_magnetic_atom": -37}, {"order": "parallel spins (no moment on Co)", "energy_meV_per_magnetic_atom": 0}, {"order": "spins opposed in half of the Co–Mn pairs at 2.77 Å, half of the Mn–Mn pairs at 2.94 Å, half at 2.96 Å, all of the Co–Mn pairs at 3.95 Å and all of the Mn–Mn pairs at 4.16 Å", "energy_meV_per_magnetic_atom": 83}]}, "ground_state": {"method": "r²SCAN", "program": "dft", "energy_above_hull_meV_per_atom": 77}, "notes_on_the_results": {"notes": ["By their coarse meshes of k-points, the list's energies can be several meV off.", "Learned potentials relaxed some other structures of this formula and put them higher, and DFT didn't calculate them, so one may still be lower.", "The magnetic order is undecided, since the lowest states are too close to rank with confidence. One of them has a net moment of 1.2 μB per formula unit, and the values are for another. Spins are opposed in all of the Co–Mn pairs at 2.77 Å and in none of the Co–Co pairs at 2.94 Å. The spins form alternating (001) layers, 1.8 to 2.1 Å apart. The pairs that N bridges at over 140° are Co–N–Mn at 3.95 Å (180°), all parallel; and Mn–N–Mn at 4.16 Å (179°), all parallel.", "This is the lowest state found from 26 collinear starts. The list's distances and energies, per Co or Mn atom, are from rougher runs with fewer k-points, on one structure close to the final one. With the two compared states relaxed and with the full k-points, this state lies 52 meV per Co or Mn atom below parallel spins. The list leaves out further states, from −28 up."]}}